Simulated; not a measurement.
{"formula": "ZnAlSb2", "space_group": "I-42d", "property": "band gap", "method": {"name": "HSE06, without phonons or spin–orbit coupling", "program": "dft", "known_error": "In our tests HSE06 closed several narrow gaps, of up to 0.3 eV, and an optical one of 0.75 eV. A zero can also be false where the real crystal has a lower symmetry."}, "structure": {"cell": {"a": 6.143, "c": 11.993}, "sites": [["Zn", "4a", 0, 0, 0], ["Al", "4b", 0, 0, 0.5], ["Sb", "8d", 0.2436, 0.25, 0.125]], "relaxed_in": "r²SCAN+rVV10", "starting_structure": "a calculated one from the Alexandria database"}, "values": {"band_gap_eV": 0.0, "band_gap_with_spin_orbit_eV": null}, "ground_state": {"method": "r²SCAN+rVV10", "program": "dft", "energy_above_hull_meV_per_atom": 108, "band_gap_eV": 0.0, "band_gap_with_spin_orbit_eV": 0.0, "magnetic_order": "none"}, "notes_on_the_results": {"notes": ["HSE06 with spin–orbit coupling wasn't run, since so plain a metal would have no gap with it either."]}, "run_times": {"this_property": ["HSE06 single point with band energies (8 atoms, 75 k-points, bands at 6 k-points): 31 s on 16 vCPUs (AMD EPYC)."]}}